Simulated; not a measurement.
{"formula": "Hf2InAl", "space_group": "P4/mmm", "property": "orbital make-up of the electronic states", "method": {"name": "r²SCAN, with Löwdin's projections of the states", "program": "our DFT code", "known_error": "In our tests on 61 crystals, our DFT code and VASP agreed within 0.05 eV on a centre and 1 point on a share nine times in ten, but another choice of orbitals often changes a share by 10 to 60% of itself, and typically moves a centre by 0.1 eV, or by 0.3 for an early metal's d and 0.7 for a metal's p."}, "notes": ["Our DFT code projects the states on free atoms' orbitals, made orthogonal by Löwdin's method, and our own script averages over energy, so counts and shares are approximate.", "A shell's centre is the mean energy of the middle 80% of its filled states, over all its element's atoms, and its marks are the means around their 10% and 90% points. Its count includes its share of the bonds, so a formally empty shell has one too.", "Energies are from the Fermi level, and states are counted down to −17 eV. A shell may have gaps between its marks, so its centre is a mean and needn't be a level. Weight in a distant band can pull a mark far out, and the centre too.", "Densities of states are of both spins, and are converged to about 5%, except beside narrow peaks and in dips. Those at the Fermi level are averaged over about 0.1 eV, so beside a steep edge they take in its tail.", "The rest of the states lies in shells that aren't named, such as most elements' outer s, or in no orbital, as between the atoms. Most metals' empty p shells aren't projected on, so their neighbours' counts and shares take in part of that weight.", "These states are calculated without spin–orbit coupling, which would split Hf 5d and In 5p."], "structure": {"cell": {"a": 3.034, "c": 8.667}, "sites": [["Hf", "2g", 0, 0, 0.2702], ["In", "1c", 0.5, 0.5, 0], ["Al", "1d", 0.5, 0.5, 0.5]], "relaxed_in": "r²SCAN", "starting_structure": "a calculated one from the Alexandria database"}, "values": {"filled_shells": {"Hf 5d": {"electrons_per_atom": 3.2, "centre_eV": -1.83, "lower_mark_eV": -5.1, "upper_mark_eV": -0.3}, "In 5s": {"electrons_per_atom": 1.0, "centre_eV": -6.3, "lower_mark_eV": -8.9, "upper_mark_eV": -2.9}, "In 5p": {"electrons_per_atom": 2.3, "centre_eV": -3.13, "lower_mark_eV": -7.2, "upper_mark_eV": -0.8}, "Al 3p": {"electrons_per_atom": 2.2, "centre_eV": -2.98, "lower_mark_eV": -6.4, "upper_mark_eV": -0.9}}, "states_at_the_fermi_level_per_eV_per_atom": 0.68, "mean_states_per_eV_per_atom_in_ranges_from_the_fermi_level": {"−1.5 to 0 eV": 0.68, "−0.3 to 0 eV": 0.72, "0 to 0.3 eV": 0.49, "0 to 1.5 eV": 0.45}, "shares_at_the_fermi_level_percent": {"Hf 5d": 74, "In 5p": 9, "Al 3p": 7, "In 5s": 1, "the rest": 9}, "states_at_the_fermi_level_per_eV_per_atom_of_its_element": {"Hf 5d": 1.01, "In 5s": 0.017, "In 5p": 0.26, "Al 3p": 0.19}}, "ground_state": {"method": "r²SCAN", "program": "our DFT code", "energy_above_hull_meV_per_atom": 26, "magnetic_order": "none"}, "notes_on_the_results": {"notes": ["Within 1.5 eV of the Fermi level the density of states, per eV and atom and averaged over about 0.1 eV, is highest (0.87) at −0.45 eV. Within 1.5 eV of the Fermi level it is lowest (0.35) at +1.05 eV."]}, "run_times": {"this_property": ["Our DFT code, r²SCAN single point with density of states (4 atoms, 576 k-points, 3,872-point k-mesh for the density of states): 24 s on 4 vCPUs (AMD EPYC)."]}}